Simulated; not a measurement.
{"formula": "Ra2EuBiO6", "space_group": "R-3", "property": "refractive index and optical absorption", "method": {"name": "r²SCAN by independent particles, moved to HSE06's gap, without excitons, local fields, phonons or spin–orbit coupling", "program": "dft", "known_error": "We have no test on magnets, and in our tests on 54 other crystals with direct gaps over 1.2 eV, it missed the refractive index measured below the gap by 3% on average."}, "notes": ["Spin–orbit coupling, which is left out, splits a partly filled f shell, and may change the gap and this spectrum markedly.", "The onsets share the error of HSE06's gap. We have no test on trivalent europium, whose empty 4f level may set the gap, and in our tests on three chalcogenides of divalent europium, whose gaps start from 4f levels, HSE06 was 1 to 1.5 eV narrower than the measured gap.", "The remaining notes are on the crystal's structure and ground state.", "Nearly all the compounds of Ra from which the hull is built are copies of like elements' compounds, so a missing competing phase is likelier than usual.", "r²SCAN puts Eu's filled 4f levels too high, which narrows the gap of a compound of divalent Eu or closes it, and its volume can be 5% too small. It also binds trivalent Eu too weakly, by about 0.6 eV for each Eu atom beyond its usual error, in our test against measurement.", "Beside the open 4f shell of trivalent Ce, Eu or Yb, the gap in r²SCAN usually opens at the 4f levels, and was 4 to 8 times too narrow in our tests on five oxides.", "r²SCAN can choose the wrong magnetic order, or give one to a crystal that really has none."], "caution": "Some of these results are doubtful; see the notes after them.", "values": {"refractive_index_at_long_wavelengths": 1.98, "electronic_permittivity": 3.91, "refractive_index_at_589_nm": 2.02, "refractive_index_at_589_nm_by_polarisation": {"across c": 2.02, "along c": 2.03}, "birefringence_at_long_wavelengths": 0.024, "birefringence_at_589_nm": 0.035, "abbe_number": 29, "onset_of_direct_absorption_at_1_per_μm_eV": 3.47, "onset_above_band_gap_eV": 0.16, "onset_of_direct_absorption_at_10_per_μm_eV": 4.89, "direct_absorption_at_589_nm_per_μm": 0, "efficiency_of_an_ideal_solar_cell_0.5_μm_thick_by_direct_absorption_percent": 1.3}, "structure": {"cell": {"a": 6.193, "c": 15.182}, "sites": [["Ra", "6c", 0, 0, 0.25], ["Eu", "3a", 0, 0, 0], ["Bi", "3b", 0, 0, 0.5], ["O", "18f", 0.0129, 0.4926, 0.2468]], "relaxed_in": "r²SCAN", "starting_structure": "a guess, made by putting other elements into another crystal's structure, with its cell estimated from like compounds, by learned potentials and a fit to DFT's volumes"}, "ground_state": {"method": "r²SCAN", "program": "dft", "energy_above_hull_meV_per_atom": 0, "magnetic_order": "antiferromagnetic", "kind_of_order_is_decided_in_this_method": false}, "notes_on_the_results": {"notes": ["Every transition is moved up by 2.89 eV, which makes the least direct gap 3.47 eV, as in HSE06. The band gap in HSE06 is 3.30 eV, and without phonons nothing is absorbed between the two.", "The transition across r²SCAN's least direct gap is forbidden or nearly so: its Kane energy 2|p|²/m is under 0.01 eV. No transition at that point up to 3.0 eV higher has a mean Kane energy of 1 eV.", "Some polarisation reaches 1 per μm at 3.47 eV, and at 3.64 eV all of them do, a spread of 0.18 eV.", "Up to 10 eV, the mean ε₂, smoothed by 0.1 eV, has peaks of 0.86 at 3.7 eV, 2.0 at 5.6 eV and 2.9 at 6.9 eV.", "The shift exceeds the gap that it corrects, so the strength of the absorption near the edge is uncertain. Where that absorption is strong, the index is uncertain too, even at long wavelengths. In a magnet one shift for all transitions is crude, and those within an ion's own shell, which colour many such crystals, are missing. Its magnetic order, with its orbitals, has less symmetry than the given structure, and so adds to any difference between polarisations. Domains, or warmth, would average that part out. With Bi, spin–orbit coupling could lower the edge by anything from almost nothing to about 1.2 eV, and no value from this spectrum is corrected for that. If p, d or f levels of Bi form a band edge, spin–orbit coupling mixes them, which can brighten a weak or forbidden transition, though not one that parity forbids, and can shrink the spread between polarisations. r²SCAN misplaces the f levels of Eu, so the transitions from or to them are unreliable.", "The order of its spins splits polarisations that the given structure makes alike, so the spread of the onsets is unsure, and the birefringence may owe something to that order.", "The remaining notes are on the crystal's structure and ground state.", "One compound that might be among its lowest competing phases, Ra₃Eu₄O₉ (structure by analogy, space group R3, with 16 atoms in its primitive cell), went uncalculated, so the energy above the hull may be too low.", "Its Eu has a moment of about 6 μB, which marks it as trivalent, or nearly so. The real trivalent ion has no moment in its ground state, since its orbital moment, which is left out here, cancels its spin. r²SCAN also puts its one empty majority-spin 4f level at or just above the Fermi level, which closes any real gap or makes it far too narrow.", "The magnetic order is undecided, since the lowest states are too close to rank with confidence.", "The gap depends on the order: in r²SCAN and on the same k-points, another state, with a net moment of 6.0 μB per formula unit, has a gap that is 0.14 eV narrower.", "A distortion to a lower symmetry shifts atoms by up to 0.08 Å, which is averaged out in the structure that is given."]}, "run_times": {"this_property": ["HSE06 single point with band energies (20 atoms, 18 k-points, bands at 8 k-points, spin-polarised): 3.6 min on 32 vCPUs (Intel Xeon).", "r²SCAN single point with independent-particle optics, with its SCF unconverged, 3 runs (20 atoms, 108 k-points, spin-polarised): from 8.0 min to 14 min (both of those: 112 empty bands) on 16 vCPUs (Intel Xeon), summing to 30 min.", "r²SCAN single point with independent-particle optics, 2 runs (20 atoms, 108 k-points, spin-polarised): 7.3 min (1 k-point for the optics, 71 empty bands) and 36 min (112 empty bands, k·p interpolation between the k-points) on 32 vCPUs (Intel Xeon).", "Together these used 33 vCPU-hours."]}}